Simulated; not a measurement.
{"formula": "Gd2MnSbO7", "space_group": "Imma", "property": "electric field gradients and quadrupole couplings", "method": {"name": "r²SCAN+U (U = 1.7 eV on Mn)", "program": "dft", "known_error": "In our tests on 74 crystals, none a known magnet or with a U, 83 quadrupole couplings lay typically 10% from the measured ones, but small ones can be far off, and in four salts with nearly degenerate d orbitals Fe's Mössbauer splittings were mostly 1.6 to 3 times too large."}, "notes": ["The gradients are for atoms at rest. Vzz is the tensor's principal value of largest size. A coupling is the size of eQVzz/h, for the isotope's tabulated quadrupole moment Q (Stone, IAEA, INDC(NDS)-0833, 2021). A site's number counts its element's sites in the structure's order.", "Spin–orbit coupling is left out, which can move the gradients at and beside Gd and Sb. In our tests it moved some heavy elements' by next to nothing, and Bi's in Bi₂Se₃ by over half.", "The gradient at Gd1 and Gd2 is less sure than the known error says: in our tests on three metals, Gd's was 0.4 to 1.6 times the measured one.", "The gradients are those of the magnetic state, whose order, uneven filling of the orbitals or slight distortion can give a site a gradient or an asymmetry that the structure's symmetry forbids. Where it makes a site's atoms differ, the largest is given. An NQR line leaves out the hyperfine field of that order, which would split it.", "The remaining notes are on the crystal's structure and ground state.", "In our tests on oxides, the gap in r²SCAN with a U missed measured ones by 0.5 eV on average, and was about as often too wide as too narrow.", "r²SCAN+U can choose the wrong magnetic order, or give one to a crystal that really has none."], "caution": "Some of these results are doubtful; see the notes after them.", "structure": {"cell": {"a": 7.121, "b": 7.457, "c": 10.346}, "sites": [["Gd", "4a", 0, 0, 0], ["Gd", "4c", 0.25, 0.25, 0.25], ["Mn", "4d", 0.25, 0.25, 0.75], ["Sb", "4b", 0, 0, 0.5], ["O", "4e", 0, 0.25, 0.1225], ["O", "4e", 0, 0.25, 0.4254], ["O", "4e", 0, 0.25, 0.8278], ["O", "16j", 0.2047, 0.0342, 0.6252]], "relaxed_in": "r²SCAN+U (U = 1.7 eV on Mn)", "starting_structure": "a calculated one from the Materials Project"}, "values": {"sites": {"Gd1": {"Vzz_1e21_V_per_m2": -17.2, "asymmetry": 0.54, "isotope": "155Gd", "quadrupole_coupling_size_MHz": 529, "highest_NQR_line_MHz": 277}, "Gd2": {"Vzz_1e21_V_per_m2": -25.5, "asymmetry": 0.3, "isotope": "155Gd", "quadrupole_coupling_size_MHz": 784, "highest_NQR_line_MHz": 398}, "Mn": {"Vzz_1e21_V_per_m2": 7.52, "asymmetry": 0.18, "isotope": "55Mn", "quadrupole_coupling_size_MHz": 60.0, "highest_NQR_line_MHz": 17.9}, "Sb": {"Vzz_1e21_V_per_m2": 15.0, "asymmetry": 0.34, "Vzz_axis": "along b", "isotope": "121Sb", "quadrupole_coupling_size_MHz": 197, "highest_NQR_line_MHz": 57.8}, "O1": {"Vzz_1e21_V_per_m2": -0.71, "asymmetry": 0.37, "isotope": "17O", "quadrupole_coupling_size_MHz": 0.44, "highest_NQR_line_MHz": 0.129}, "O2": {"Vzz_1e21_V_per_m2": -6.97, "asymmetry": 0.82, "isotope": "17O", "quadrupole_coupling_size_MHz": 4.31, "highest_NQR_line_MHz": 1.18}, "O3": {"Vzz_1e21_V_per_m2": -6.38, "asymmetry": 0.86, "isotope": "17O", "quadrupole_coupling_size_MHz": 3.95, "highest_NQR_line_MHz": 1.07}, "O4": {"Vzz_1e21_V_per_m2": 7.06, "asymmetry": 0.52, "isotope": "17O", "quadrupole_coupling_size_MHz": 4.37, "highest_NQR_line_MHz": 1.25}}}, "ground_state": {"method": "r²SCAN+U", "program": "dft", "energy_above_hull_meV_per_atom": 9, "magnetic_order": "ferrimagnetic", "kind_of_order_is_decided_in_this_method": false}, "notes_on_the_results": {"notes": ["By Löwdin's projections, Sb's p orbital along the axis of Vzz holds 0.58 electrons, and the two across it 0.59 each on average. These counts move charge from anions to cations, so they compare only between sites with like neighbours, and to about 0.03 electron. In our tests an imbalance of under 0.2 electron followed the gradient poorly.", "Where the asymmetry is near 1, Vzz's sign and axis say little.", "The remaining notes are on the crystal's structure and ground state.", "The magnetic order is undecided, since the lowest states are too close to rank with confidence.", "The electrons with a U may settle in several states, and this is the lowest that a search found in this cell."]}, "run_times": {"this_property": ["r²SCAN+U single point with electric field gradients (22 atoms, 144 k-points, spin-polarised): 61 s on 16 vCPUs (Intel Xeon).", "r²SCAN+U single point (22 atoms, 144 k-points, spin-polarised): 1.7 min on 16 vCPUs (Intel Xeon).", "Together these used 44 vCPU-minutes."]}}